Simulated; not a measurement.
{"formula": "CmPt2Sn", "space_group": "P6_3/mmc", "property": "electric field gradients and quadrupole couplings", "method": {"name": "r²SCAN", "program": "dft", "known_error": "These runs use the DFT code's usual PAW data, as the ground state did."}, "notes": ["The gradients are for atoms at rest. Vzz is the tensor's principal value of largest size.", "Spin–orbit coupling is left out, which can move the gradients at and beside Cm, Pt and Sn. In our tests it moved some heavy elements' by next to nothing, and Bi's in Bi₂Se₃ by over half.", "We haven't compared a gradient at Pt with measurement, so the known error doesn't cover it.", "The gradients are those of the magnetic state, whose order, uneven filling of the orbitals or slight distortion can give a site a gradient or an asymmetry that the structure's symmetry forbids. Where it makes a site's atoms differ, the largest is given.", "The remaining notes are on the crystal's structure and ground state.", "Nearly all the compounds of Cm from which the hull is built are copies of like elements' compounds, so a missing competing phase is likelier than usual.", "r²SCAN can choose the wrong magnetic order in a metal."], "caution": "Some of these results are doubtful; see the notes after them.", "values": {"sites": {"Cm": {"Vzz_1e21_V_per_m2": null}, "Pt": {"Vzz_1e21_V_per_m2": -3.8, "asymmetry": 0.05, "Vzz_axis": "along c (towards a neighbouring Pt)"}, "Sn": {"Vzz_1e21_V_per_m2": 16.7, "asymmetry": 0.0}}}, "structure": {"cell": {"a": 4.565, "c": 9.246}, "sites": [["Cm", "2c", "1/3", "2/3", 0.25], ["Pt", "4f", "1/3", "2/3", 0.586], ["Sn", "2a", 0, 0, 0]], "relaxed_in": "r²SCAN", "starting_structure": "a calculated one, made by putting other elements into a structure from the Materials Project or the Crystallography Open Database, with its cell estimated from like compounds, by learned potentials and a fit to DFT's volumes"}, "ground_state": {"method": "r²SCAN", "program": "dft", "energy_above_hull_meV_per_atom": 8, "magnetic_order": "antiferromagnetic"}, "notes_on_the_results": {"notes": ["In 10²¹ V/m², Vzz comes out as −17.7 (asymmetry 0.00) at Cm. That isn't given as a value, since the f shell may be partly filled, and this calculation can't be relied on for which of its orbitals are filled.", "At Pt, a coarser mesh of k-points changes the gradient by 6%.", "Among the atoms of Pt, Vzz lies along 2 different directions.", "By Löwdin's projections in the DFT code, Pt's d orbitals hold 9.03 electrons, and dxy + dx²−y² − (dxz + dyz)/2 − dz² is −0.07, with z along the axis of Vzz. These counts move charge from anions to cations, so they compare only between sites with like neighbours, and to about 0.03 electron. A positive imbalance makes Vzz more positive, but uneven p orbitals, which aren't counted, often outweigh it.", "The gradient at Pt is what is left of large parts that cancel.", "At Sn, a coarser mesh of k-points may change the gradient by up to a quarter, or by 0.04 × 10²¹ V/m² where it is small."]}, "run_times": {"this_property": ["r²SCAN single point with electric field gradients (16 atoms, 588 k-points, spin-polarised): 95 s on 16 vCPUs (Intel Xeon).", "r²SCAN single point with electric field gradients on a coarser k-mesh as a check (16 atoms, 270 k-points, spin-polarised): 2.3 min on 16 vCPUs (Intel Xeon).", "r²SCAN single point (16 atoms, 432 k-points, spin-polarised): 1.8 min on 16 vCPUs (Intel Xeon).", "Together these used 91 vCPU-minutes."]}}